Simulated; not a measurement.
{"formula": "MnZrF6", "space_group": "Fm-3m", "property": "band gap", "method": {"name": "HSE06, without phonons or spin–orbit coupling", "program": "dft", "known_error": "We have no test on such salts of divalent manganese, and in our tests on ten ionic halides without moments, to which it gave 4 to 6 eV, HSE06 was 1.1 to 2.6 eV narrower than the measured band gap."}, "notes": ["Whether the gap is direct is judged in the zone of the magnetic cell, which is twice as large as the crystal's primitive cell and folds its bands.", "Excitations within a partly filled d shell can absorb light far below this gap.", "The remaining notes are on the crystal's structure and ground state.", "r²SCAN+U can choose the wrong magnetic order, or give one to a crystal that really has none."], "structure": {"cell": {"a": 8.249}, "sites": [["Mn", "4a", 0, 0, 0], ["Zr", "4b", 0.5, 0.5, 0.5], ["F", "24e", 0.2559, 0, 0]], "relaxed_in": "r²SCAN+U (U = 1.7 eV on Mn)", "starting_structure": "a calculated one from the Materials Project"}, "values": {"band_gap_eV": 5.9, "gap_type": "indirect", "least_direct_gap_eV": 5.94, "sizes_of_the_largest_moments_within_atomic_spheres_μB": {"Mn": 4.29}}, "ground_state": {"method": "r²SCAN+U", "program": "dft", "energy_above_hull_meV_per_atom": 17, "band_gap_eV": 4.7, "magnetic_order": "antiferromagnetic"}, "notes_on_the_results": {"notes": ["The remaining notes are on the crystal's structure and ground state.", "The crystal lies 17 meV per atom above another structure of this formula, one from our own calculations in space group C2/m."]}, "run_times": {"this_property": ["HSE06 single point with band energies (16 atoms, 25 k-points, bands at 4 k-points, spin-polarised): 23 s on 16 vCPUs (AMD EPYC)."]}}